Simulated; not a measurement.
{"formula": "AgAuF7", "space_group": "Pnma", "property": "electronic permittivity and Born charges", "method": {"name": "HSE06 perturbation theory, with the ions held, on the structure from r²SCAN, in its magnetic order", "program": "dft", "known_error": "In our tests of HSE06 on 15 magnetic insulators, beside four in which it gave no value or didn't finish, the electronic permittivity was typically 6% from the measured one, and no crystal's mean error was much over 10%, except in two compounds of Eu, whose values were 20 and 51% too high, but no tested crystal had a moment on a 4d or 5d metal."}, "notes": ["The indices and the reflectance, at normal incidence, hold well below the gap and above the vibrations, and the polarisability is by Clausius and Mossotti's relation. A single permittivity is a mean over directions, and the single index and the reflectance follow from the mean electronic permittivity. The principal indices are listed lowest first, and the birefringence is their spread.", "Tensors have x along a and y in the plane of a and b, and a Born tensor is that of the atom at its site's listed position, with a row for each direction of the field. An element's sites are numbered in the structure's order.", "The structure's stability wasn't tested in HSE06.", "The values leave out spin–orbit coupling.", "The remaining notes are on the crystal's structure and ground state.", "r²SCAN can choose the wrong magnetic order, or give one to a crystal that really has none."], "caution": "Some of these results are doubtful; see the notes after them.", "structure": {"cell": {"a": 7.697, "b": 7.164, "c": 10.118}, "sites": [["Ag", "4c", 0.136, 0.25, 0.2417], ["Au", "4c", 0.3078, 0.25, 0.556], ["F", "4c", 0.0371, 0.25, 0.0236], ["F", "4c", 0.0845, 0.25, 0.6331], ["F", "4c", 0.3895, 0.25, 0.1892], ["F", "8d", 0.1179, 0.5648, 0.1804], ["F", "8d", 0.2322, 0.0691, 0.4286]], "relaxed_in": "r²SCAN", "starting_structure": "a calculated one from the Materials Project"}, "values": {"electronic_permittivity": 3.11, "refractive_index": 1.76, "principal_refractive_indices": [1.642, 1.693, 1.94], "birefringence": 0.298, "reflectance_below_the_gap": 0.076, "electronic_polarisability_Å3_per_formula_unit": 13.7, "electronic_permittivity_tensor": [[3.76, 0, 0], [0, 2.69, 0], [0, 0, 2.87]], "born_charges_e": [{"site": "Ag", "mean": 2.76, "tensor": [[4.01, 0, -0.1], [0, 1.83, 0], [0.32, 0, 2.43]]}, {"site": "Au", "mean": 3.09, "tensor": [[3.03, 0, 0.2], [0, 2.94, 0], [0.07, 0, 3.31]]}, {"site": "F1", "mean": -0.82, "tensor": [[-1.37, 0, -0.8], [0, -0.37, 0], [-0.68, 0, -0.73]]}, {"site": "F2", "mean": -0.54, "tensor": [[-1.01, 0, 0.32], [0, -0.23, 0], [0.42, 0, -0.4]]}, {"site": "F3", "mean": -1.36, "tensor": [[-3.12, 0, -0.13], [0, -0.43, 0], [-0.12, 0, -0.54]]}, {"site": "F4", "mean": -0.8, "tensor": [[-0.37, -0.3, 0.23], [-0.29, -1.13, 0.68], [0.24, 0.72, -0.89]]}, {"site": "F5", "mean": -0.76, "tensor": [[-0.4, -0.16, -0.38], [-0.29, -0.74, -0.66], [-0.42, -0.36, -1.14]]}]}, "ground_state": {"method": "r²SCAN", "program": "dft", "energy_above_hull_meV_per_atom": 0, "magnetic_order": "antiferromagnetic"}, "notes_on_the_results": {"notes": ["Where the gap without exact exchange is narrow or closed, as it is here, HSE06's electronic permittivity can be far off.", "The remaining notes are on the crystal's structure and ground state.", "Without a U, the gap in r²SCAN of a compound with moments on an open d shell can be several times too narrow."]}, "run_times": {"this_property": ["HSE06 single point (36 atoms, 3×3×3 k-mesh, spin-polarised): 2.0 min on 16 vCPUs (AMD EPYC).", "HSE06 DFPT permittivity and Born charges with their ground state (36 atoms, 3×3×3 k-mesh, further k-points of its own for the field's response, spin-polarised): 35 min on 32 vCPUs (AMD EPYC).", "Together these used 19 vCPU-hours."]}}